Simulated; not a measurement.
{"material": "amorphous SiO₂/largely crystalline HfO₂ with an oxide layer of 50% Ca and 50% Dy", "family": "dipole layers between amorphous silica and largely crystalline hafnia", "design": {"dopant": "Ca", "codopant": "Dy", "share": 50}, "added_cations_1e14_per_cm2": {"Ca": 3.63, "Dy": 3.63}, "method": "Learned potentials made this structure. NEP89 quenched the two films, and PET-MAD relaxed them, and then, with every mass set to 25 u, melted the middle of the stack at 5000 K, held it at 3200 K for 4.5 ps, cooled it to 1400 K in 9 ps and then to 100 K, and relaxed it. r²SCAN in our DFT code at 500 eV (PAW, Γ point, dipole correction) then relaxed it for up to 12 steps, towards 0.12 eV/Å. Atoms tagged 0 stayed where the potentials put them, and those tagged 2 moved as one body. The undoped stacks' and crystalline oxides' values were calculated beforehand in our DFT code, with the same PAW files. A threshold shift is the vacuum step of a blank, which is the same stack with a layer of HfO₂, less this stack's. The learned potential is poor for open 4f shells, so it melted Y in place of Dy, and only the DFT relaxation tells the two apart. There Dy is trivalent, with its 4f electrons held in the core, so their levels are left out of the gap.", "check_against_measurements": "This method missed its check: for six elements, differences between mean shifts were 0.32 V off, where 0.25 was allowed and predicting no change gives 0.44. That supports a large change's direction, and not its size. The other quantities are unchecked. No measured shift was compared for Ca. Measured with Dy alone, in other stacks: about −0.25 V from a 1 nm cap, of which an unknown share reached the interface (Van Elshocht et al., Journal of Vacuum Science and Technology B 27, 209, 2009).", "limits": "There is no silicon channel, gate metal or fixed charge, and the layer was put at the interface by hand. The potentials have no explicit long-range electrostatics. PET-MAD's energies favour large dipoles more than r²SCAN's do, so it probably exaggerates differences between layers. The slab's free faces can set its gap. The melt's height is fixed by an assumed volume for each oxide, which the added thickness mostly repeats.", "note": "This is one small glass. Its step scatters from glass to glass by 0.6 to 1.2 V, depending on the layer, so only the mean of many is a prediction. A state's shares are as our DFT code divides it among the atoms, and another division would give other shares.", "caution": "Some of these results are doubtful; see the notes after them.", "zero_of_the_shifts": "The blank only adds HfO₂ to HfO₂, which should shift nothing, yet its vacuum step lies 0.26 ± 0.05 V from that of the stack with no layer, for an unknown cause. So the zero of these shifts is unsure by about that much, and those from the blank were mostly more negative than the measured ones.", "threshold_shift_of_all_cells_V": {"mean": -0.68, "standard_error": 0.082, "cells": 128, "mean_from_the_stack_with_no_layer": -0.415}, "r2SCAN": {"vacuum_step_hafnia_less_silica_eV": -0.529, "slab_gap_eV": 4.158, "highest_filled_state_shares": {"O": 0.95, "Si": 0.0, "Hf": 0.05, "Ca": 0.0, "Dy": 0.0}, "lowest_empty_state_shares": {"O": 0.54, "Si": 0.02, "Hf": 0.29, "Ca": 0.02, "Dy": 0.12}, "threshold_shift_V": -1.296, "largest_force_left_eV_per_angstrom": 0.104, "dopants": {"Ca": {"effective_coordination_number": 4.98, "oxygen_bond_angstrom": 2.368, "share_of_its_oxygens_on_Si": 0.6, "share_of_its_oxygens_on_Hf": 0.6}, "Dy": {"effective_coordination_number": 5.16, "oxygen_bond_angstrom": 2.271, "share_of_its_oxygens_on_Si": 0.5, "share_of_its_oxygens_on_Hf": 0.75}}, "Si_O_Si_bridges": 41, "oxygens_on_one_Si": 15, "O_O_bonds": 0}, "structure_from_the_learned_potentials": {"cell_angstrom": [10.5, 10.5, 29.0], "elements": "O Si O O O O O O Si Si O O O Si O O O Si O O Si O O O Si Si O Si Si Si Si O O O O O O Si Si O Si O Si O O O O O Si Si O O O Si O O O Si O O Si O Si O O Si Si O O O O O Hf O O O Hf O O O O O O O O O Hf O Hf O O O O O O O Hf O O O O O Hf O Hf O O O Hf O Hf Hf Hf O O O Hf O Hf Hf O O O Hf Hf O Hf O Hf O O Hf O O O Hf O Hf Hf Hf O Hf O O O O Ca Ca Ca O Dy O O O Dy O Dy Ca O O Dy O", "tags": "110000110001111101010001101100011000100010010101110001001001010101101000212111222211222212122122111221111212222212121111211221222122111112122111111111111111111111", "positions_angstrom": [[7.952, 9.018, 12.841], [0.659, 1.351, 9.491], [7.84, 9.416, 5.933], [8.157, 5.403, 7.722], [1.144, 0.239, 6.18], [3.814, 4.537, 5.92], [2.722, 3.009, 11.386], [6.723, 0.847, 10.037], [5.002, 1.686, 6.455], [2.759, 5.348, 6.883], [5.724, 2.92, 5.709], [6.311, 0.414, 17.185], [7.848, 9.053, 10.337], [1.33, 10.196, 12.056], [10.324, 9.602, 12.355], [4.594, 9.33, 13.417], [7.448, 3.324, 9.231], [8.677, 5.552, 11.697], [1.737, 1.59, 8.302], [0.376, 2.642, 12.505], [8.158, 5.497, 6.095], [0.932, 2.723, 5.982], [3.029, 6.828, 6.301], [8.995, 5.121, 10.155], [9.034, 8.627, 11.645], [9.995, 9.21, 8.985], [10.165, 8.374, 10.341], [9.348, 2.778, 13.043], [6.322, 9.556, 6.499], [4.019, 7.942, 6.917], [8.679, 4.283, 8.773], [5.187, 5.564, 10.256], [1.092, 5.053, 11.413], [1.177, 5.092, 6.782], [6.14, 9.698, 8.117], [0.122, 8.522, 5.937], [7.668, 0.159, 15.13], [4.744, 5.787, 8.779], [5.435, 4.437, 6.164], [9.903, 0.354, 9.035], [4.234, 2.678, 11.793], [5.652, 0.36, 5.839], [0.051, 3.935, 6.56], [4.36, 1.238, 12.496], [9.838, 3.474, 7.954], [5.156, 2.8, 10.464], [8.956, 8.503, 7.973], [0.386, 2.834, 10.052], [1.166, 3.478, 11.353], [6.211, 2.264, 9.378], [4.578, 7.365, 8.354], [5.369, 8.294, 6.085], [9.338, 4.465, 5.606], [4.128, 8.81, 11.945], [8.583, 6.984, 5.695], [2.973, 9.179, 6.826], [8.967, 4.359, 12.768], [1.333, 9.26, 6.784], [5.412, 1.902, 8.001], [3.318, 9.95, 16.024], [9.041, 8.372, 6.351], [1.355, 0.571, 10.719], [1.845, 1.586, 6.682], [5.236, 9.347, 10.798], [5.596, 4.886, 7.726], [6.665, 1.236, 15.844], [6.488, 9.752, 9.749], [3.397, 1.702, 6.272], [3.823, 4.418, 17.021], [3.217, 5.222, 8.466], [0.969, 8.95, 8.34], [6.674, 5.241, 5.465], [6.551, 7.924, 23.108], [6.363, 6.3, 18.735], [0.008, 6.186, 23.482], [9.72, 5.935, 15.802], [7.879, 9.469, 17.166], [9.933, 8.682, 15.415], [2.449, 9.682, 23.529], [5.254, 9.674, 23.478], [2.768, 4.427, 21.705], [0.048, 4.438, 21.518], [3.802, 6.37, 19.845], [9.512, 2.66, 19.867], [2.45, 6.176, 23.523], [8.024, 0.928, 21.717], [6.55, 0.925, 23.105], [7.696, 9.678, 23.535], [2.919, 5.932, 18.05], [0.055, 0.929, 21.522], [5.454, 1.358, 14.759], [10.5, 2.689, 23.472], [2.774, 0.927, 21.714], [9.386, 6.992, 12.122], [5.305, 7.919, 21.52], [8.026, 7.932, 21.724], [2.954, 9.891, 18.011], [2.848, 2.246, 15.578], [6.758, 9.214, 18.926], [5.297, 4.424, 21.512], [2.444, 2.681, 23.524], [5.095, 6.069, 14.259], [5.285, 7.776, 19.383], [9.557, 9.702, 19.891], [2.477, 2.72, 17.546], [0.056, 7.943, 21.529], [9.484, 6.191, 19.998], [8.02, 4.433, 21.712], [3.888, 6.176, 21.995], [7.691, 2.678, 23.523], [9.138, 6.182, 22.008], [1.3, 4.43, 23.102], [3.462, 0.747, 14.489], [5.303, 0.92, 21.517], [1.275, 8.776, 18.178], [5.253, 6.17, 23.474], [5.233, 5.706, 12.293], [0.384, 3.123, 17.511], [10.413, 7.889, 19.455], [10.475, 4.431, 19.233], [5.249, 2.677, 23.471], [2.312, 6.789, 16.175], [8.803, 4.684, 18.117], [1.306, 7.932, 23.112], [1.301, 0.931, 23.106], [4.046, 7.937, 17.784], [3.89, 9.677, 22.0], [7.696, 6.175, 23.533], [9.134, 2.682, 21.998], [7.16, 5.959, 12.123], [0.006, 9.69, 23.493], [3.884, 2.678, 21.994], [4.112, 9.663, 19.773], [7.045, 2.748, 16.158], [0.871, 6.265, 18.356], [0.419, 7.344, 16.454], [9.134, 7.853, 17.858], [6.546, 4.426, 23.1], [10.212, 0.961, 19.071], [9.142, 9.682, 22.012], [2.775, 7.93, 21.717], [7.762, 6.256, 17.429], [1.57, 0.916, 18.388], [9.165, 0.525, 17.49], [3.967, 1.426, 18.268], [2.124, 4.17, 18.982], [8.19, 7.185, 14.372], [4.375, 7.871, 15.462], [1.602, 6.996, 10.808], [7.004, 7.94, 16.216], [6.63, 0.313, 12.934], [3.948, 7.209, 11.868], [8.222, 1.733, 12.537], [7.168, 5.231, 15.856], [9.124, 3.755, 16.179], [1.736, 0.308, 13.492], [5.71, 0.661, 19.286], [9.925, 0.15, 14.503], [9.58, 2.431, 14.596], [4.791, 3.805, 12.868], [5.316, 4.166, 15.366], [2.506, 9.106, 11.657]]}, "structure_after_r2SCAN": {"cell_angstrom": [10.5, 10.5, 29.0], "elements": "O Si O O O O O O Si Si O O O Si O O O Si O O Si O O O Si Si O Si Si Si Si O O O O O O Si Si O Si O Si O O O O O Si Si O O O Si O O O Si O O Si O Si O O Si Si O O O O O Hf O O O Hf O O O O O O O O O Hf O Hf O O O O O O O Hf O O O O O Hf O Hf O O O Hf O Hf Hf Hf O O O Hf O Hf Hf O O O Hf Hf O Hf O Hf O O Hf O O O Hf O Hf Hf Hf O Hf O O O O Ca Ca Ca O Dy O O O Dy O Dy Ca O O Dy O", "tags": "110000110001111101010001101100011000100010010101110001001001010101101000212111222211222212122122111221111212222212121111211221222122111112122111111111111111111111", "positions_angstrom": [[7.996, 9.052, 12.802], [0.651, 1.361, 9.491], [7.84, 9.416, 5.933], [8.157, 5.403, 7.722], [1.144, 0.239, 6.18], [3.814, 4.537, 5.92], [2.751, 3.092, 11.24], [6.738, 0.86, 10.035], [5.002, 1.686, 6.455], [2.759, 5.348, 6.883], [5.724, 2.92, 5.709], [6.367, 0.408, 17.008], [7.911, 9.097, 10.308], [1.389, 10.244, 12.061], [10.406, 9.601, 12.374], [4.717, 9.426, 13.368], [7.448, 3.324, 9.231], [8.715, 5.596, 11.665], [1.737, 1.59, 8.302], [0.485, 2.785, 12.502], [8.158, 5.497, 6.095], [0.932, 2.723, 5.982], [3.029, 6.828, 6.301], [9.01, 5.138, 10.13], [9.102, 8.65, 11.649], [9.995, 9.21, 8.985], [10.211, 8.391, 10.342], [9.436, 2.851, 12.994], [6.322, 9.556, 6.499], [4.019, 7.942, 6.917], [8.679, 4.283, 8.773], [5.186, 5.588, 10.254], [1.114, 5.132, 11.272], [1.177, 5.092, 6.782], [6.14, 9.698, 8.117], [0.122, 8.522, 5.937], [7.74, 0.272, 14.964], [4.744, 5.787, 8.779], [5.435, 4.437, 6.164], [9.903, 0.354, 9.035], [4.235, 2.753, 11.725], [5.652, 0.36, 5.839], [0.051, 3.935, 6.56], [4.354, 1.312, 12.418], [9.838, 3.474, 7.954], [5.187, 2.852, 10.427], [8.956, 8.503, 7.973], [0.358, 2.841, 10.046], [1.201, 3.558, 11.271], [6.222, 2.268, 9.365], [4.578, 7.365, 8.354], [5.369, 8.294, 6.085], [9.338, 4.465, 5.606], [4.199, 8.875, 11.936], [8.583, 6.984, 5.695], [2.973, 9.179, 6.826], [9.007, 4.424, 12.749], [1.333, 9.26, 6.784], [5.412, 1.902, 8.001], [3.455, 10.101, 15.912], [9.041, 8.372, 6.351], [1.365, 0.6, 10.715], [1.845, 1.586, 6.682], [5.279, 9.352, 10.756], [5.596, 4.886, 7.726], [6.742, 1.314, 15.735], [6.531, 9.764, 9.734], [3.397, 1.702, 6.272], [3.959, 4.597, 16.934], [3.217, 5.222, 8.466], [0.969, 8.95, 8.34], [6.674, 5.241, 5.465], [6.742, 8.123, 22.97], [6.49, 6.422, 18.697], [0.198, 6.384, 23.343], [9.82, 6.017, 15.679], [8.044, 9.547, 16.993], [9.873, 8.831, 15.468], [2.64, 9.88, 23.39], [5.445, 9.872, 23.339], [2.959, 4.625, 21.566], [0.239, 4.636, 21.38], [3.93, 6.563, 19.71], [9.652, 2.842, 19.75], [2.641, 6.374, 23.384], [8.215, 1.126, 21.579], [6.741, 1.123, 22.966], [7.887, 9.877, 23.396], [3.044, 6.124, 17.925], [0.246, 1.127, 21.383], [5.561, 1.517, 14.626], [10.691, 2.888, 23.334], [2.965, 1.125, 21.575], [9.428, 7.02, 12.112], [5.496, 8.117, 21.381], [8.217, 8.13, 21.585], [3.114, 10.029, 17.888], [3.002, 2.44, 15.48], [6.934, 9.353, 18.807], [5.488, 4.622, 21.374], [2.635, 2.879, 23.385], [5.251, 6.133, 14.233], [5.446, 7.953, 19.258], [9.743, 9.919, 19.723], [2.631, 2.87, 17.466], [0.247, 8.141, 21.39], [9.674, 6.377, 19.871], [8.211, 4.631, 21.573], [4.079, 6.374, 21.857], [7.882, 2.876, 23.385], [9.329, 6.38, 21.869], [1.491, 4.629, 22.963], [3.554, 0.91, 14.412], [5.494, 1.119, 21.378], [1.451, 8.912, 18.054], [5.444, 6.368, 23.335], [5.274, 5.761, 12.282], [0.482, 3.159, 17.46], [10.56, 8.1, 19.324], [10.623, 4.608, 19.15], [5.44, 2.875, 23.332], [2.413, 6.964, 16.035], [8.944, 4.824, 18.045], [1.497, 8.13, 22.973], [1.492, 1.129, 22.968], [4.196, 8.086, 17.655], [4.08, 9.876, 21.862], [7.887, 6.373, 23.394], [9.325, 2.88, 21.86], [7.196, 6.011, 12.06], [0.197, 9.888, 23.354], [4.075, 2.876, 21.855], [4.298, 9.851, 19.624], [7.13, 2.8, 16.15], [0.988, 6.424, 18.191], [0.495, 7.431, 16.339], [9.24, 7.951, 17.777], [6.737, 4.624, 22.962], [10.356, 1.197, 18.852], [9.333, 9.88, 21.874], [2.966, 8.128, 21.578], [7.864, 6.36, 17.382], [1.742, 1.046, 18.244], [9.252, 0.699, 17.315], [4.144, 1.628, 18.143], [2.237, 4.346, 18.845], [8.176, 7.157, 14.312], [4.529, 7.993, 15.376], [1.694, 7.077, 10.781], [7.086, 8.012, 16.135], [6.748, 0.387, 12.847], [3.991, 7.272, 11.892], [8.357, 1.795, 12.422], [7.278, 5.282, 15.83], [9.184, 3.839, 16.132], [1.789, 0.397, 13.48], [5.897, 0.821, 19.137], [10.026, 0.264, 14.501], [9.636, 2.497, 14.544], [4.766, 3.879, 12.808], [5.406, 4.208, 15.329], [2.586, 9.184, 11.654]]}, "notes_on_the_results": {"known_limit": "Where our DFT code holds a lanthanide's 4f shell in the core, it uses pslibrary's PAW files with an added f projector. That projector was set by agreement with VASP, so a repeat in VASP isn't wholly independent. "}, "run_times": ["melt and quench of 2 cells with the learned potential PET-MAD, 64 runs (162 atoms): 2,986 to 5,353 s each on 4 vCPUs (AMD EPYC, Intel Xeon).", "r²SCAN relaxation in our DFT code, 128 runs (162 atoms): 137 to 1,012 s each on 16 vCPUs (AMD EPYC, Intel Xeon).", "HSE06 single point in our DFT code, 4 runs (162 atoms): 480 to 729 s each on 16 vCPUs (AMD EPYC)."]}